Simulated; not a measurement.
{"property": "migration barrier, by several methods", "host": "BAs", "host_structure": "zinc-blende", "defect": "interstitial C", "charge": 0, "unpaired_electrons": 2, "definition": "The highest point of the lowest path that was found on which the guest can travel without end in at least one direction, counted from the defect's lowest form (a form is a relaxed local minimum), at a fixed charge and spin. As for diffusion in equilibrium, the path needn't pass through that form, though a guest that starts there has to get out of it first. The guest may take a host atom's site while that atom stays beside it (within 3.3 Å for the lowest form, unless the path has a lower one, and about 4.7 Å on the way, or 0.3 Å more in the larger cell). It leaves out the energy to form the defect, and any trapping at others. That path is r²SCAN's, for travel in all three dimensions. A rough first look in r²SCAN tried the charges +4, +2, 0 and −2, and set aside +4, for which it had no lowest form that held its carriers. This one was taken as the lowest of the rest over part of the gap. It needn't be the stable one at a given Fermi level.", "in_every_method": "The structures are r²SCAN's, in fixed supercells on the host's r²SCAN lattice, and the other methods' values are at those. A method shares the doubts of those that it builds on. There is no zero-point, thermal or spin–orbit term, and the two functionals have no added dispersion term. The number of unpaired electrons is held.", "check_against_measurements": "Only the two functionals were set against measurements of anything like this defect. The search can miss a lower form or path, which no later method would mend, and a measured barrier can include trapping or be along a harder direction.", "methods": [{"method": "r²SCAN", "program": "dft", "how": "Plane-wave PAW DFT, on the host's r²SCAN lattice, with the supercell fixed and all atoms free. Forms were relaxed from many starts and joined by climbing-image elastic bands, in r²SCAN at 420 eV, in 64 sites with 2×2×2 k-points. The search then went on from its low forms and hops in 216 sites with one mean-value k-point. In all it took 163 relaxations and 119 bands in r²SCAN. r²SCAN's barrier is from single points on the deciding structures, at 520 eV with 2×2×2 k-points. Those runs were made earlier, and aren't among the times below.", "known_error": "It missed 10 loosely measured barriers of interstitials, most in nitrides, by 0.43 eV on average (at worst 1.15 too low).", "doubts": ["Some of these results are doubtful; see the notes after them."], "barrier_eV": 1.03, "notes_on_the_results": {"doubts": ["If the spin changes on the way, to 0 unpaired electrons, the barrier in r²SCAN could be as low as 0.84 eV. The crossing between the spins wasn't calculated.", "If the spin changes on the way, to 0 unpaired electrons, the barrier in HSE06 could be as low as 0.78 eV. The crossing between the spins wasn't calculated. That was in the earlier runs, in which HSE06 also relaxed the structures."]}}, {"method": "HSE06", "program": "dft", "how": "r²SCAN's value, plus the change from r²SCAN to HSE06 in self-consistent single points, in 64 sites at 520 eV with 2×2×2 k-points.", "known_error": "With its own structures it did about as well as r²SCAN on those.", "barrier_eV": 1.05}, {"method": "RPA+ on r²SCAN's orbitals", "program": "dft", "how": "r²SCAN's value, plus the change from r²SCAN to exact exchange with random-phase correlation and a local short-range correction, evaluated once on r²SCAN's orbitals. That is for the whole cell of 64 sites at 500 eV, without the cores' correlation, at the one k-point (½, ½, 0).", "known_error": "It wasn't checked on this sort of defect, and was no nearer than r²SCAN to other guests' measured barriers. Another k-point moved its change by up to 0.24 eV in a test with a small gap, and by 0.03 or less in four others.", "barrier_eV": 0.99, "each_run_with_its_scf": ["15.8 minutes on 32 vCPUs, with 22 GiB", "15.4 minutes on 32 vCPUs, with 22 GiB"]}, {"method": "RPA+ on HSE06's orbitals", "program": "dft", "how": "HSE06's value, plus the change from HSE06 to exact exchange with random-phase correlation and a local short-range correction, evaluated once on HSE06's orbitals. That is for the whole cell of 64 sites at 500 eV, without the cores' correlation, at the one k-point (½, ½, 0).", "known_error": "It wasn't checked on this sort of defect, and was no nearer than r²SCAN to other guests' measured barriers. Other k-points moved its change by up to 0.05 eV in five hops in Si and Ge.", "barrier_eV": 0.98, "each_run_with_its_scf": ["19.3 minutes on 32 vCPUs, with 28 GiB", "20.3 minutes on 32 vCPUs, with 28 GiB"]}, {"method": "CCSD(T) embedded in RPA+", "program": "dft", "how": "The value in RPA+ on HSE06's orbitals, plus the change when coupled cluster with singles, doubles and perturbative triples replaces it for a region around the defect, in the same cell and at the same k-point. It keeps about 8 to 11 virtual natural orbitals for each occupied one, with an MP2 correction for more. The rest of the crystal stays in RPA+.", "known_error": "It wasn't checked on this sort of defect, and was no nearer than r²SCAN to other guests' measured barriers. A larger region or more virtual orbitals moved it by up to 0.03 eV in five simple closed-shell hops.", "why_null": "It wasn't run, since a region of whole shells, with all the nearest neighbours of the atoms that change, would have over about 33 occupied orbitals, the limit that was set for these machines' memory.", "barrier_eV": null}], "structures": {"about": "r²SCAN's places in the smaller cell, in Å, of the atoms near the change, at the minimum and then at the saddle, where like atoms are paired by nearness. The saddle needn't lie beside the minimum, so the arrows needn't show a single hop, and an atom's periodic image may be nearer to the guest than the place that is shown.", "unit_cell_ang": [[4.784, 0.0, 0.0], [0.0, 4.784, 0.0], [0.0, 0.0, 4.784]], "supercell_ang": [[0.0, 0.0, 9.568], [9.568, 0.0, 0.0], [0.0, 9.568, 0.0]], "atoms": ["C 0.00 0.00 0.00 → -0.02 -0.27 -0.27", "B -0.37 -1.06 -1.06 → -0.44 -1.27 -1.27", "B -0.41 1.06 1.06 → -0.16 1.19 1.19", "As 1.79 0.13 0.13 → 1.56 0.29 0.29", "B 2.48 1.31 -1.29 → 2.41 1.32 -1.22", "B 2.48 -1.29 1.31 → 2.41 -1.21 1.31", "As -1.42 -2.42 0.04 → -1.46 -2.48 0.00", "As -1.42 0.04 -2.42 → -1.46 0.00 -2.48", "As -1.43 2.45 -0.02 → -1.34 2.39 -0.01", "As -1.43 -0.02 2.45 → -1.34 -0.01 2.39", "As 1.02 -2.28 -2.28 → 1.01 -2.35 -2.35", "As 1.03 2.30 2.30 → 1.04 2.44 2.43", "As 3.54 2.49 0.00 → 3.53 2.48 0.02", "As 3.54 0.00 2.48 → 3.53 0.02 2.48", "B -2.60 -1.22 1.24 → -2.56 -1.21 1.21", "B -2.60 1.24 -1.22 → -2.56 1.21 -1.21", "As 3.53 0.02 -2.45 → 3.48 0.02 -2.39", "As 3.53 -2.44 0.01 → 3.48 -2.39 0.02", "B -2.54 -3.60 -1.19 → -2.59 -3.64 -1.20", "B -2.54 -1.19 -3.60 → -2.59 -1.20 -3.64", "B -0.13 -3.54 -3.54 → -0.15 -3.56 -3.56", "B 4.67 1.22 1.22 → 4.67 1.22 1.22"]}, "run_times": ["r²SCAN single point, in the DFT code, 2 runs (65 atoms): 30 s each on 16 vCPUs (AMD EPYC).", "HSE06 single point, in the DFT code, 2 runs (65 atoms): 154 to 155 s each on 16 vCPUs (AMD EPYC).", "RPA+ single point on r²SCAN's orbitals, in the DFT code, 2 runs (65 atoms): 924 to 948 s each on 32 vCPUs (AMD EPYC).", "RPA+ single point on HSE06's orbitals, in the DFT code, 2 runs (65 atoms): 1,158 to 1,219 s each on 32 vCPUs (AMD EPYC)."]}